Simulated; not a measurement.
{"material": "amorphous SiO₂/largely crystalline HfO₂ with an oxide layer of 75% Lu and 25% Sn", "family": "dipole layers between amorphous silica and largely crystalline hafnia", "design": {"dopant": "Sn", "codopant": "Lu", "share": 75}, "added_cations_1e14_per_cm2": {"Lu": 5.44, "Sn": 1.81}, "method": "Learned potentials made this structure. NEP89 quenched the two films, and PET-MAD relaxed them, and then, with every mass set to 25 u, melted the middle of the stack at 5000 K, held it at 3200 K for 4.5 ps, cooled it to 1400 K in 9 ps and then to 100 K, and relaxed it. r²SCAN at 500 eV (PAW, Γ point, dipole correction) then relaxed it for up to 12 steps, towards 0.12 eV/Å. Atoms tagged 0 stayed where the potentials put them, and those tagged 2 moved as one body. The undoped stacks' and crystalline oxides' values were calculated beforehand in the DFT code, with the same PAW files. A threshold shift is the vacuum step of a blank, which is the same stack with a layer of HfO₂, less this stack's.", "check_against_measurements": "This method missed its check: for six elements, differences between mean shifts were 0.32 V off, where 0.25 was allowed and predicting no change gives 0.44. That supports a large change's direction, and not its size. The other quantities are unchecked. No measured shift was compared for Lu. No measured shift was compared for Sn.", "limits": "There is no silicon channel, gate metal or fixed charge, and the layer was put at the interface by hand. The potentials have no explicit long-range electrostatics. PET-MAD's energies favour large dipoles more than r²SCAN's do, so it probably exaggerates differences between layers. The slab's free faces can set its gap. The melt's height is fixed by an assumed volume for each oxide, which the added thickness mostly repeats.", "note": "This is one small glass. Its step scatters from glass to glass by 0.6 to 1.2 V, depending on the layer, so only the mean of many is a prediction. A state's shares are as the DFT code divides it among the atoms, and another division would give other shares.", "zero_of_the_shifts": "The blank only adds HfO₂ to HfO₂, which should shift nothing, yet its vacuum step lies 0.26 ± 0.05 V from that of the stack with no layer, for an unknown cause. So the zero of these shifts is unsure by about that much, and those from the blank were mostly more negative than the measured ones.", "threshold_shift_of_all_cells_V": {"mean": -0.332, "standard_error": 0.072, "cells": 120, "mean_from_the_stack_with_no_layer": -0.061}, "r2SCAN": {"vacuum_step_hafnia_less_silica_eV": -0.838, "slab_gap_eV": 3.106, "highest_filled_state_shares": {"O": 0.89, "Si": 0.0, "Hf": 0.05, "Lu": 0.06, "Sn": 0.0}, "lowest_empty_state_shares": {"O": 0.57, "Si": 0.03, "Hf": 0.03, "Lu": 0.13, "Sn": 0.24}, "threshold_shift_V": -0.513, "largest_force_left_eV_per_angstrom": 0.108, "dopants": {"Lu": {"effective_coordination_number": 4.85, "oxygen_bond_angstrom": 2.185, "share_of_its_oxygens_on_Si": 0.32, "share_of_its_oxygens_on_Hf": 0.59}, "Sn": {"effective_coordination_number": 4.87, "oxygen_bond_angstrom": 2.012, "share_of_its_oxygens_on_Si": 0.1, "share_of_its_oxygens_on_Hf": 0.8}}, "Si_O_Si_bridges": 44, "oxygens_on_one_Si": 8, "O_O_bonds": 0}, "structure_from_the_learned_potentials": {"cell_angstrom": [10.5, 10.5, 29.0], "elements": "O O O O Si O O Si O Si O Si O O O O O Si Si O O Si Si Si O Si O O O Si O O O Si Si O O O Si O Si O O Si O Si O O Si O O O O O Si O O O O O O Si O Si Si O O O Si O O Si O O Hf O O O O O Hf O Hf Hf O O O Hf Hf O Hf Hf O O Hf Hf O O O O O O O O O Hf O O Hf Hf O O O O O O O Hf O O O Hf Hf Hf O Hf Hf O O O Hf O O O Hf O O O Hf O Hf O Hf O Lu Lu Sn O O O O O O Lu Lu O O O O O O Lu O Sn Lu", "tags": "111010101100111010101010011111110101000001110000000000011001110011110001112212122212112122222111111122121221212212112121112111222212211221112122111111111111111111111", "positions_angstrom": [[0.144, 4.377, 10.64], [7.866, 8.102, 9.858], [9.735, 2.306, 12.033], [5.884, 2.443, 5.531], [0.534, 2.903, 11.235], [0.564, 1.267, 5.446], [7.263, 1.103, 12.089], [8.22, 1.629, 8.331], [8.925, 5.856, 9.033], [4.204, 5.127, 10.306], [4.979, 0.571, 7.296], [3.121, 4.092, 7.713], [5.648, 10.251, 13.683], [0.712, 9.133, 10.089], [3.592, 5.534, 11.728], [8.508, 2.124, 5.291], [9.367, 6.523, 11.434], [9.2, 8.319, 5.908], [1.452, 8.07, 9.095], [8.0, 7.351, 5.302], [5.648, 1.091, 9.75], [5.835, 0.018, 8.549], [8.356, 7.825, 11.428], [1.862, 1.843, 8.808], [3.276, 1.653, 5.662], [4.443, 7.755, 9.075], [8.329, 2.1, 9.871], [3.226, 4.984, 9.054], [9.209, 8.374, 18.255], [10.097, 5.812, 10.156], [7.485, 3.646, 12.028], [0.851, 6.617, 9.495], [7.012, 6.582, 7.579], [6.8, 3.872, 13.511], [3.934, 6.487, 6.2], [3.004, 8.169, 9.651], [9.583, 1.3, 7.528], [5.411, 6.386, 5.506], [4.66, 1.943, 6.48], [0.157, 7.94, 5.259], [6.974, 6.236, 5.978], [1.052, 10.433, 12.506], [3.198, 1.828, 9.703], [8.205, 2.275, 11.483], [1.915, 0.639, 7.716], [9.534, 1.0, 5.924], [1.792, 3.168, 7.845], [2.84, 7.321, 5.341], [8.152, 7.243, 8.539], [7.395, 0.229, 8.143], [2.162, 9.77, 5.455], [4.149, 7.168, 7.642], [7.429, 4.682, 5.659], [3.195, 5.057, 6.426], [1.643, 8.293, 5.838], [5.208, 0.638, 17.86], [5.085, 6.565, 10.074], [9.048, 9.944, 5.657], [7.467, 2.858, 7.573], [7.015, 7.569, 12.262], [4.947, 3.673, 10.469], [5.872, 1.124, 12.951], [4.41, 3.12, 7.57], [1.981, 0.748, 6.071], [4.583, 2.061, 10.447], [0.709, 1.938, 9.919], [5.428, 9.028, 8.993], [1.789, 2.948, 12.264], [7.337, 3.072, 5.965], [9.196, 7.953, 7.511], [1.437, 8.235, 7.435], [0.471, 9.169, 11.749], [6.991, 1.014, 16.06], [2.634, 3.06, 14.917], [2.175, 0.528, 23.313], [0.422, 6.927, 23.738], [2.25, 5.916, 18.086], [2.178, 9.775, 21.729], [3.27, 0.263, 14.992], [5.676, 9.782, 21.726], [9.174, 0.53, 23.311], [5.675, 7.255, 21.926], [7.238, 1.801, 17.753], [5.675, 0.532, 23.31], [7.363, 8.63, 20.088], [9.166, 0.928, 17.903], [5.675, 2.005, 21.92], [8.928, 4.832, 16.183], [7.426, 8.369, 22.209], [7.426, 4.487, 23.683], [5.675, 5.782, 23.314], [0.427, 3.115, 22.211], [3.926, 4.486, 23.686], [0.373, 3.313, 19.951], [0.445, 7.231, 18.599], [2.19, 9.62, 16.22], [0.474, 0.561, 19.502], [3.932, 8.579, 19.957], [5.64, 5.034, 13.407], [7.655, 5.839, 19.674], [0.425, 4.485, 23.683], [9.176, 7.25, 21.917], [0.455, 8.613, 20.141], [7.428, 6.929, 23.736], [0.099, 5.51, 15.048], [7.426, 3.119, 22.209], [2.175, 7.248, 21.923], [7.499, 3.319, 20.133], [3.924, 8.367, 22.213], [9.132, 10.019, 19.512], [7.426, 9.737, 23.684], [0.424, 9.734, 23.68], [0.462, 5.889, 20.077], [2.175, 1.998, 21.922], [9.91, 5.632, 17.876], [3.892, 3.676, 20.04], [3.923, 6.928, 23.741], [9.168, 4.511, 19.528], [9.176, 2.001, 21.922], [7.312, 0.586, 19.485], [5.454, 6.1, 18.507], [1.956, 4.529, 19.622], [3.925, 3.118, 22.211], [2.156, 9.974, 19.65], [0.053, 3.306, 16.517], [0.508, 1.641, 17.542], [2.175, 5.778, 23.315], [5.675, 4.533, 21.728], [3.924, 1.678, 23.737], [3.926, 9.736, 23.686], [5.908, 4.51, 19.592], [7.424, 1.679, 23.735], [9.173, 9.778, 21.726], [1.948, 8.592, 18.094], [5.656, 9.912, 19.573], [9.176, 4.527, 21.725], [0.425, 1.676, 23.741], [2.787, 5.772, 14.336], [7.345, 7.281, 18.273], [5.92, 8.682, 17.914], [9.175, 5.781, 23.309], [3.856, 0.705, 20.041], [0.426, 8.364, 22.208], [2.177, 4.527, 21.73], [5.322, 10.205, 15.799], [1.684, 1.29, 14.007], [3.886, 2.028, 18.522], [1.2, 7.79, 12.356], [7.877, 4.122, 14.639], [7.736, 6.391, 16.565], [9.328, 9.028, 11.923], [1.004, 8.238, 15.459], [5.545, 3.155, 18.118], [1.778, 4.478, 16.167], [5.159, 6.868, 12.615], [2.268, 3.169, 17.995], [8.241, 3.654, 17.74], [0.734, 0.632, 15.837], [5.852, 2.549, 13.826], [4.543, 1.587, 12.0], [3.913, 8.518, 16.2], [3.534, 3.954, 13.297], [2.431, 0.592, 17.824], [1.144, 6.886, 14.087], [3.949, 7.479, 18.031]]}, "structure_after_r2SCAN": {"cell_angstrom": [10.5, 10.5, 29.0], "elements": "O O O O Si O O Si O Si O Si O O O O O Si Si O O Si Si Si O Si O O O Si O O O Si Si O O O Si O Si O O Si O Si O O Si O O O O O Si O O O O O O Si O Si Si O O O Si O O Si O O Hf O O O O O Hf O Hf Hf O O O Hf Hf O Hf Hf O O Hf Hf O O O O O O O O O Hf O O Hf Hf O O O O O O O Hf O O O Hf Hf Hf O Hf Hf O O O Hf O O O Hf O O O Hf O Hf O Hf O Lu Lu Sn O O O O O O Lu Lu O O O O O O Lu O Sn Lu", "tags": "111010101100111010101010011111110101000001110000000000011001110011110001112212122212112122222111111122121221212212112121112111222212211221112122111111111111111111111", "positions_angstrom": [[0.144, 4.394, 10.59], [7.855, 8.098, 9.856], [9.735, 2.362, 12.026], [5.884, 2.443, 5.531], [0.525, 2.932, 11.19], [0.564, 1.267, 5.446], [7.276, 1.136, 12.077], [8.22, 1.629, 8.331], [8.92, 5.86, 9.022], [4.213, 5.166, 10.3], [4.979, 0.571, 7.296], [3.121, 4.092, 7.713], [5.654, 10.22, 13.577], [0.677, 9.183, 9.995], [3.601, 5.632, 11.701], [8.508, 2.124, 5.291], [9.359, 6.527, 11.427], [9.2, 8.319, 5.908], [1.449, 8.084, 9.081], [8.0, 7.351, 5.302], [5.663, 1.129, 9.72], [5.835, 0.018, 8.549], [8.35, 7.833, 11.423], [1.862, 1.843, 8.808], [3.276, 1.653, 5.662], [4.438, 7.761, 9.072], [8.36, 2.1, 9.857], [3.226, 4.978, 9.059], [9.134, 8.391, 18.02], [10.092, 5.831, 10.14], [7.449, 3.68, 11.902], [0.842, 6.637, 9.483], [7.012, 6.582, 7.579], [6.775, 3.892, 13.386], [3.934, 6.487, 6.2], [3.0, 8.182, 9.646], [9.583, 1.3, 7.528], [5.411, 6.386, 5.506], [4.66, 1.943, 6.48], [0.157, 7.94, 5.259], [6.974, 6.236, 5.978], [1.053, 10.485, 12.369], [3.196, 1.824, 9.687], [8.211, 2.303, 11.454], [1.915, 0.639, 7.716], [9.534, 1.0, 5.924], [1.792, 3.168, 7.845], [2.84, 7.321, 5.341], [8.152, 7.243, 8.539], [7.395, 0.229, 8.143], [2.162, 9.77, 5.455], [4.149, 7.168, 7.642], [7.429, 4.682, 5.659], [3.195, 5.057, 6.426], [1.643, 8.293, 5.838], [5.151, 0.659, 17.674], [5.113, 6.565, 10.017], [9.048, 9.944, 5.657], [7.467, 2.858, 7.573], [7.013, 7.588, 12.275], [4.892, 3.682, 10.538], [5.857, 1.124, 12.892], [4.41, 3.12, 7.57], [1.981, 0.748, 6.071], [4.571, 2.06, 10.433], [0.697, 1.936, 9.902], [5.42, 9.038, 8.995], [1.806, 3.002, 12.177], [7.337, 3.072, 5.965], [9.196, 7.953, 7.511], [1.437, 8.235, 7.435], [0.462, 9.205, 11.654], [6.936, 1.034, 15.856], [2.656, 3.09, 14.802], [2.096, 0.531, 23.071], [0.344, 6.93, 23.495], [2.183, 5.931, 17.862], [2.099, 9.778, 21.487], [3.244, 0.294, 14.831], [5.597, 9.785, 21.483], [9.095, 0.532, 23.069], [5.596, 7.258, 21.684], [7.187, 1.821, 17.548], [5.596, 0.535, 23.068], [7.271, 8.626, 19.837], [9.103, 0.958, 17.698], [5.596, 2.008, 21.678], [8.905, 4.859, 15.98], [7.347, 8.372, 21.967], [7.347, 4.49, 23.44], [5.596, 5.785, 23.072], [0.348, 3.118, 21.969], [3.847, 4.489, 23.444], [0.292, 3.323, 19.691], [0.374, 7.254, 18.384], [2.114, 9.631, 15.998], [0.412, 0.574, 19.281], [3.859, 8.583, 19.702], [5.656, 5.088, 13.352], [7.57, 5.848, 19.424], [0.346, 4.488, 23.44], [9.097, 7.253, 21.674], [0.383, 8.631, 19.9], [7.349, 6.932, 23.494], [0.081, 5.531, 14.84], [7.347, 3.122, 21.966], [2.096, 7.251, 21.681], [7.421, 3.327, 19.884], [3.845, 8.37, 21.971], [9.065, 10.033, 19.277], [7.347, 9.74, 23.442], [0.345, 9.737, 23.438], [0.4, 5.909, 19.862], [2.096, 2.001, 21.68], [9.828, 5.672, 17.674], [3.823, 3.674, 19.808], [3.844, 6.93, 23.499], [9.088, 4.524, 19.296], [9.097, 2.004, 21.68], [7.246, 0.588, 19.269], [5.378, 6.112, 18.263], [1.873, 4.542, 19.404], [3.846, 3.121, 21.969], [2.096, 9.99, 19.421], [0.013, 3.352, 16.337], [0.448, 1.675, 17.351], [2.096, 5.781, 23.073], [5.596, 4.536, 21.485], [3.846, 1.681, 23.495], [3.848, 9.739, 23.444], [5.843, 4.53, 19.361], [7.345, 1.682, 23.493], [9.094, 9.781, 21.484], [1.872, 8.61, 17.846], [5.589, 9.912, 19.35], [9.097, 4.53, 21.483], [0.346, 1.679, 23.498], [2.797, 5.812, 14.251], [7.272, 7.293, 18.021], [5.85, 8.703, 17.633], [9.096, 5.784, 23.066], [3.79, 0.722, 19.827], [0.347, 8.367, 21.966], [2.098, 4.53, 21.488], [5.281, 10.175, 15.682], [1.666, 1.35, 13.868], [3.825, 2.052, 18.303], [1.226, 7.829, 12.203], [7.888, 4.058, 14.482], [7.668, 6.401, 16.316], [9.329, 9.045, 11.881], [0.907, 8.304, 15.194], [5.484, 3.173, 17.888], [1.75, 4.523, 15.995], [5.129, 6.958, 12.687], [2.197, 3.178, 17.8], [8.187, 3.675, 17.515], [0.679, 0.656, 15.652], [5.784, 2.596, 13.691], [4.514, 1.501, 11.949], [3.819, 8.475, 15.918], [3.574, 3.981, 13.204], [2.379, 0.615, 17.616], [1.152, 6.896, 13.907], [3.869, 7.474, 17.778]]}, "run_times": ["melt and quench of 2 cells with the learned potential PET-MAD, 64 runs (165 atoms): 3,863 to 7,156 s each on 4 vCPUs (AMD EPYC).", "r²SCAN relaxation, 128 runs (165 atoms): 141 to 1,082 s each on 16 vCPUs (AMD EPYC, Intel Xeon).", "HSE06 single point, 4 runs (165 atoms): 471 to 678 s each on 16 vCPUs (AMD EPYC)."]}